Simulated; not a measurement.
{"formula": "KGdP4O12", "space_group": "C2/c", "property": "Bader charges", "method": {"name": "r²SCAN, with Bader's analysis of the density", "program": "our DFT code", "known_error": "In our tests on over 100 crystals, our DFT code's and VASP's mean charges of an element differed by 0.01 e in the median, and by about 0.3 e at most, in perchlorates, where our DFT code's match a calculation with all the electrons."}, "notes": ["Sites are numbered by element in the order of the structure's list, and are given only where an element's atoms differ by 0.05 e or more.", "A Bader charge is not an oxidation state: in a salt it's usually smaller, and in an alloy it also counts how the atoms share the space.", "Our own script averages the atoms' charges, and gives any maximum of the density on a bond between two like atoms of a non-metal or metalloid to those atoms.", "The remaining notes are on the crystal's structure and ground state.", "The gap in r²SCAN is typically 20 to 30% too narrow, by our tests.", "r²SCAN can choose the wrong magnetic order, or give one to a crystal that really has none."], "caution": "The crystal's structure or ground state is in some doubt; see the notes after the results.", "values": {"mean_charges_e": {"K": 0.91, "Gd": 2.36, "P": 3.88, "O": -1.56}, "charges_of_unlike_sites_e": {"O1": -1.54, "O2": -1.61, "O3": -1.61, "O4": -1.55, "O5": -1.55, "O6": -1.53}, "mean_basin_volumes_Å3": {"K": 20.7, "Gd": 14.0, "P": 2.9, "O": 16.0}}, "structure": {"cell": {"a": 7.847, "b": 12.37, "c": 10.522, "beta": 110.78}, "sites": [["K", "4e", 0, 0.1837, 0.25], ["Gd", "4e", 0, 0.8805, 0.25], ["P", "8f", 0.0422, 0.3285, 0.9991], ["P", "8f", 0.2179, 0.4771, 0.4399], ["O", "8f", 0.0588, 0.2429, 0.5983], ["O", "8f", 0.0688, 0.428, 0.9125], ["O", "8f", 0.0948, 0.3722, 0.4293], ["O", "8f", 0.1491, 0.0126, 0.4184], ["O", "8f", 0.2117, 0.2989, 0.1138], ["O", "8f", 0.2196, 0.0264, 0.6771]], "relaxed_in": "r²SCAN", "starting_structure": "a measured one from the Crystallography Open Database"}, "ground_state": {"method": "r²SCAN", "program": "our DFT code", "energy_above_hull_meV_per_atom": 0, "magnetic_order": "ferromagnetic", "kind_of_order_is_decided_in_this_method": false}, "notes_on_the_results": {"notes": ["The remaining notes are on the crystal's structure and ground state.", "The magnetic order is undecided, since the lowest states are too close to rank with confidence."]}, "run_times": {"this_property": ["Our DFT code, r²SCAN single point with Bader charges (36 atoms, 100 k-points, spin-polarised): 2.0 min on 16 vCPUs (AMD EPYC)."]}}